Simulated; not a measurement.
{"formula": "Ca2BiIrO6", "space_group": "P2_1/c", "property": "orbital make-up of the electronic states", "method": {"name": "r²SCAN, with Löwdin's projections of the states", "program": "our DFT code", "known_error": "In our tests on 61 crystals, our DFT code and VASP agreed within 0.05 eV on a centre and 1 point on a share nine times in ten, but another choice of orbitals often changes a share by 10 to 60% of itself, and typically moves a centre by 0.1 eV, or by 0.3 for an early metal's d and 0.7 for a metal's p."}, "notes": ["Our DFT code projects the states on free atoms' orbitals, made orthogonal by Löwdin's method, and our own script averages over energy, so counts and shares are approximate.", "A shell's centre is the mean energy of the middle 80% of its filled states, over all its element's atoms, and its marks are the means around their 10% and 90% points. Its count includes its share of the bonds, so a formally empty shell has one too.", "What a shell has below the lowest energy that is counted, as in the 2s bands of N, O and F, is left out, so its count can be short.", "Energies are from the Fermi level, and states are counted down to −12 eV, or −17 for Bi 6s. A shell may have gaps between its marks, so its centre is a mean and needn't be a level. Weight in a distant band can pull a mark far out, and the centre too.", "Densities of states are of both spins, and are converged to about 5%, except beside narrow peaks and in dips. Those at the Fermi level are averaged over about 0.1 eV, so beside a steep edge they take in its tail.", "The rest of the states lies in shells that aren't named, such as most elements' outer s, or in no orbital, as between the atoms. Most metals' empty p shells aren't projected on, so their neighbours' counts and shares take in part of that weight.", "The empty d shell of Ca is projected on for the shares, and not for the counts.", "The d shell of Ca is wide enough to take in part of the neighbours' states, so its weight at the Fermi level can be too high.", "These states are calculated without spin–orbit coupling, which would split Bi 6p and Ir 5d.", "The remaining notes are on the crystal's structure and ground state.", "Without a U, r²SCAN can turn an insulating oxide or halide with moments into a metal.", "The magnetic orders were compared without spin–orbit coupling, which is strong on Ir, and can change which is lowest.", "r²SCAN can give a metal moments that are too large, or that the real one lacks, and can choose the wrong order."], "values": {"filled_shells": {"Bi 6s": {"electrons_per_atom": 1.7, "centre_eV": -9.23, "lower_mark_eV": -11.0, "upper_mark_eV": -1.4}, "Bi 6p": {"electrons_per_atom": 1.3, "centre_eV": -5.26, "lower_mark_eV": -7.1, "upper_mark_eV": -2.2}, "Ir 5d": {"electrons_per_atom": 6.4, "centre_eV": -4.42, "lower_mark_eV": -6.9, "upper_mark_eV": -0.5}, "O 2p": {"electrons_per_atom": 5.1, "centre_eV": -3.83, "lower_mark_eV": -6.5, "upper_mark_eV": -1.8}}, "states_at_the_fermi_level_per_eV_per_atom": 0.3, "mean_states_per_eV_per_atom_in_ranges_from_the_fermi_level": {"−1.5 to 0 eV": 0.32, "−0.3 to 0 eV": 0.25, "0 to 0.3 eV": 0.49, "0 to 1.5 eV": 0.13}, "shares_at_the_fermi_level_percent": {"Ir 5d": 49, "O 2p": 42, "Bi 6s": 3, "Bi 6p": 2, "Ca 3d": 2, "the rest": 3}, "states_at_the_fermi_level_per_eV_per_atom_of_its_element": {"Ca 3d": 0.031, "Bi 6s": 0.078, "Bi 6p": 0.063, "Ir 5d": 1.44, "O 2p": 0.21}}, "structure": {"cell": {"a": 5.566, "b": 5.902, "c": 9.721, "beta": 124.22}, "sites": [["Ca", "4e", 0.2705, 0.0628, 0.7479], ["Bi", "2a", 0, 0, 0], ["Ir", "2d", 0.5, 0, 0.5], ["O", "4e", 0.1507, 0.0585, 0.276], ["O", "4e", 0.2714, 0.6793, 0.0586], ["O", "4e", 0.4042, 0.218, 0.0753]], "relaxed_in": "r²SCAN", "starting_structure": "a calculated one from the Alexandria database"}, "ground_state": {"method": "r²SCAN", "program": "our DFT code", "energy_above_hull_meV_per_atom": 75, "magnetic_order": "antiferromagnetic"}, "notes_on_the_results": {"notes": ["Within 1.5 eV of the Fermi level the density of states, per eV and atom and averaged over about 0.1 eV, is highest (0.56) at −1.05 eV. It stays above half of that from −1.23 to −0.53 eV. Within 1.5 eV of the Fermi level it is lowest (0.000) at +1.20 eV."]}, "run_times": {"this_property": ["Our DFT code, r²SCAN single point with density of states, 2 runs (20 atoms, 210 k-points, 1,056-point k-mesh for the density of states, spin-polarised): 3.8 to 4.5 min each on 16 vCPUs (AMD EPYC).", "Of these, the runs added for the analysis of the shells (methods run: r²SCAN) used 61 vCPU-minutes.", "Of these, the runs added for the analysis of the Fermi level (methods run: r²SCAN) used 73 vCPU-minutes.", "A calculation may also rest on runs that weren't added for it."]}}